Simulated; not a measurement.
{"material": "amorphous SiO₂/largely crystalline HfO₂ with an oxide layer of 50% Al and 50% In", "family": "dipole layers between amorphous silica and largely crystalline hafnia", "design": {"dopant": "Al", "codopant": "In", "share": 50}, "added_cations_1e14_per_cm2": {"Al": 3.63, "In": 3.63}, "method": "Learned potentials made this structure. NEP89 quenched the two films, and PET-MAD relaxed them, and then, with every mass set to 25 u, melted the middle of the stack at 5000 K, held it at 3200 K for 4.5 ps, cooled it to 1400 K in 9 ps and then to 100 K, and relaxed it. r²SCAN at 500 eV (PAW, Γ point, dipole correction) then relaxed it for up to 12 steps, towards 0.12 eV/Å. Atoms tagged 0 stayed where the potentials put them, and those tagged 2 moved as one body. The undoped stacks' and crystalline oxides' values were calculated beforehand in the DFT code, with the same PAW files. A threshold shift is the vacuum step of a blank, which is the same stack with a layer of HfO₂, less this stack's.", "check_against_measurements": "This method missed its check: for six elements, differences between mean shifts were 0.32 V off, where 0.25 was allowed and predicting no change gives 0.44. That supports a large change's direction, and not its size. The other quantities are unchecked. Measured with Al alone, in other stacks: +40 mV for each 10¹⁴/cm² (Suarez-Segovia et al., IEEE Electron Device Letters), and +0.12 V for 0.56 nm of its oxide (Zheng et al., IEEE Transactions on Electron Devices, 2022). No measured shift was compared for In.", "limits": "There is no silicon channel, gate metal or fixed charge, and the layer was put at the interface by hand. The potentials have no explicit long-range electrostatics. PET-MAD's energies favour large dipoles more than r²SCAN's do, so it probably exaggerates differences between layers. The slab's free faces can set its gap. The melt's height is fixed by an assumed volume for each oxide, which the added thickness mostly repeats.", "note": "This is one small glass. Its step scatters from glass to glass by 0.6 to 1.2 V, depending on the layer, so only the mean of many is a prediction. A state's shares are as the DFT code divides it among the atoms, and another division would give other shares.", "zero_of_the_shifts": "The blank only adds HfO₂ to HfO₂, which should shift nothing, yet its vacuum step lies 0.26 ± 0.05 V from that of the stack with no layer, for an unknown cause. So the zero of these shifts is unsure by about that much, and those from the blank were mostly more negative than the measured ones.", "threshold_shift_of_all_cells_V": {"mean": 0.037, "standard_error": 0.075, "cells": 128, "mean_from_the_stack_with_no_layer": 0.302}, "r2SCAN": {"vacuum_step_hafnia_less_silica_eV": -2.44, "slab_gap_eV": 0.215, "highest_filled_state_shares": {"O": 0.94, "Si": 0.05, "Hf": 0.0, "In": 0.01, "Al": 0.0}, "lowest_empty_state_shares": {"O": 0.54, "Si": 0.03, "Hf": 0.06, "In": 0.34, "Al": 0.03}, "threshold_shift_V": 0.915, "largest_force_left_eV_per_angstrom": 0.115, "dopants": {"Al": {"effective_coordination_number": 3.95, "oxygen_bond_angstrom": 1.77, "share_of_its_oxygens_on_Si": 0.47, "share_of_its_oxygens_on_Hf": 0.6}, "In": {"effective_coordination_number": 5.05, "oxygen_bond_angstrom": 2.158, "share_of_its_oxygens_on_Si": 0.44, "share_of_its_oxygens_on_Hf": 0.5}}, "Si_O_Si_bridges": 39, "oxygens_on_one_Si": 18, "O_O_bonds": 0}, "structure_from_the_learned_potentials": {"cell_angstrom": [10.5, 10.5, 29.0], "elements": "O Si Si O O O Si O O O O Si O Si Si O Si Si O O O Si Si O O O O O O O O O Si O O O Si Si O O O Si O O O O Si O Si O Si O O O O Si O O Si Si O O Si Si O O Si O Si O O O Hf O O Hf O O Hf O O O Hf Hf Hf O O Hf O O Hf O O Hf O O O Hf O O O O O O Hf Hf O O O O O O O O O O O Hf Hf O O O O O O Hf Hf O O Hf O O Hf Hf Hf O O O O Hf O Hf Hf Hf O O O O O O O O O In In Al In O Al O O Al Al In", "tags": "11011110011110101111101110110111100101000000001100000110011111001001000012212211222112212211122211111112211121121222122111212212221122222111122111111111111111111111", "positions_angstrom": [[1.422, 2.444, 9.613], [1.794, 8.164, 9.516], [0.545, 3.571, 8.94], [0.991, 4.246, 12.818], [10.443, 4.452, 10.222], [8.864, 3.902, 12.299], [2.004, 4.757, 13.993], [4.433, 6.752, 5.353], [5.133, 9.379, 5.849], [8.582, 8.284, 11.747], [4.846, 5.478, 9.59], [9.62, 7.327, 10.952], [7.319, 1.598, 14.196], [8.955, 9.348, 6.99], [5.745, 3.163, 16.651], [5.259, 4.156, 5.409], [9.808, 9.548, 14.737], [8.444, 9.859, 12.015], [9.231, 10.262, 16.034], [0.266, 1.804, 14.331], [5.312, 4.05, 15.285], [8.358, 6.497, 8.243], [1.34, 0.742, 13.744], [5.024, 0.583, 10.554], [1.58, 6.149, 14.636], [4.256, 7.725, 7.79], [8.822, 6.61, 9.771], [6.395, 4.68, 12.712], [6.817, 6.023, 8.167], [3.925, 8.572, 16.035], [6.585, 9.118, 15.108], [7.227, 9.646, 9.644], [6.136, 0.388, 9.425], [9.848, 2.943, 7.966], [9.446, 10.3, 8.204], [1.914, 0.733, 12.275], [4.066, 5.213, 5.787], [10.289, 4.661, 11.79], [5.896, 3.523, 7.819], [5.955, 1.586, 5.894], [10.474, 4.151, 5.676], [6.244, 3.152, 6.273], [1.408, 8.662, 8.027], [2.59, 8.597, 5.786], [10.284, 9.016, 6.064], [8.441, 7.936, 7.563], [7.281, 3.88, 11.648], [9.205, 0.249, 10.884], [6.064, 0.06, 6.507], [7.864, 3.404, 6.087], [1.165, 8.214, 6.494], [2.559, 4.74, 5.339], [1.379, 4.453, 7.843], [7.419, 1.456, 9.216], [2.125, 3.552, 15.154], [1.242, 4.994, 6.291], [0.971, 6.608, 6.322], [2.525, 6.7, 9.413], [6.469, 1.262, 12.833], [8.492, 0.231, 9.422], [3.585, 4.591, 13.503], [7.117, 4.3, 10.121], [9.262, 3.897, 6.751], [3.867, 6.323, 8.58], [2.778, 9.138, 10.336], [5.434, 0.229, 8.007], [4.122, 8.143, 6.192], [0.423, 8.071, 10.396], [6.134, 4.733, 8.881], [9.126, 5.378, 7.393], [7.634, 10.082, 6.35], [3.843, 5.244, 7.386], [3.585, 10.272, 11.67], [5.574, 7.686, 21.844], [5.572, 10.409, 21.65], [3.945, 2.536, 14.593], [9.073, 7.685, 21.842], [7.325, 5.2, 23.605], [0.368, 7.915, 18.511], [9.021, 1.685, 18.327], [9.076, 10.409, 21.651], [0.323, 2.759, 23.655], [9.073, 3.907, 23.232], [8.931, 5.006, 17.211], [5.686, 5.256, 19.372], [3.822, 5.2, 23.605], [9.071, 2.435, 21.842], [3.85, 8.021, 18.002], [3.822, 8.008, 23.657], [7.323, 2.758, 23.661], [9.275, 0.092, 19.431], [0.219, 1.598, 20.095], [5.261, 3.815, 18.019], [9.075, 9.156, 23.234], [0.324, 8.008, 23.657], [0.324, 10.45, 23.608], [5.378, 6.693, 17.914], [9.127, 3.161, 19.64], [3.844, 5.845, 19.976], [7.301, 1.049, 20.08], [8.921, 8.641, 18.886], [7.086, 6.654, 19.973], [6.715, 10.074, 17.919], [0.322, 5.2, 23.605], [2.074, 3.906, 23.232], [7.024, 7.983, 18.494], [2.263, 6.871, 18.285], [10.369, 6.378, 17.059], [7.323, 10.449, 23.608], [5.204, 8.727, 19.416], [7.731, 4.342, 18.82], [9.075, 5.16, 21.648], [2.297, 3.277, 19.046], [2.074, 10.408, 21.65], [5.574, 5.16, 21.649], [5.574, 2.435, 21.845], [3.911, 1.288, 19.991], [5.574, 3.906, 23.232], [7.323, 6.571, 22.132], [10.373, 4.312, 18.747], [4.883, 1.49, 13.16], [0.442, 6.579, 20.015], [2.074, 2.434, 21.843], [7.28, 2.693, 16.508], [3.824, 2.759, 23.658], [3.823, 1.32, 22.133], [1.927, 5.152, 19.516], [7.324, 8.008, 23.659], [2.072, 5.16, 21.649], [2.074, 9.156, 23.233], [7.826, 6.819, 17.114], [0.664, 9.852, 19.046], [0.322, 6.57, 22.131], [5.574, 9.156, 23.234], [0.322, 1.32, 22.132], [2.073, 7.686, 21.841], [3.823, 10.45, 23.609], [9.928, 3.549, 16.1], [6.901, 10.287, 12.338], [2.045, 1.276, 19.085], [8.168, 5.186, 15.208], [7.322, 1.32, 22.134], [3.823, 6.571, 22.131], [5.505, 0.181, 19.536], [3.267, 10.056, 18.205], [9.207, 10.172, 13.392], [6.94, 2.318, 11.738], [1.483, 1.425, 17.094], [4.17, 9.184, 13.176], [10.04, 6.231, 12.069], [2.69, 0.956, 14.711], [1.082, 8.485, 16.612], [9.632, 7.902, 14.765], [7.567, 7.199, 15.074], [8.535, 3.254, 14.558], [5.245, 5.204, 13.883], [7.285, 0.46, 16.112], [5.553, 6.836, 14.343], [4.964, 8.522, 14.573], [4.817, 1.841, 16.248], [0.924, 9.785, 14.419], [0.546, 7.124, 15.617], [0.811, 2.526, 15.895], [2.351, 10.092, 16.298]]}, "structure_after_r2SCAN": {"cell_angstrom": [10.5, 10.5, 29.0], "elements": "O Si Si O O O Si O O O O Si O Si Si O Si Si O O O Si Si O O O O O O O O O Si O O O Si Si O O O Si O O O O Si O Si O Si O O O O Si O O Si Si O O Si Si O O Si O Si O O O Hf O O Hf O O Hf O O O Hf Hf Hf O O Hf O O Hf O O Hf O O O Hf O O O O O O Hf Hf O O O O O O O O O O O Hf Hf O O O O O O Hf Hf O O Hf O O Hf Hf Hf O O O O Hf O Hf Hf Hf O O O O O O O O O In In Al In O Al O O Al Al In", "tags": "11011110011110101111101110110111100101000000001100000110011111001001000012212211222112212211122211111112211121121222122111212212221122222111122111111111111111111111", "positions_angstrom": [[1.329, 2.488, 9.73], [1.8, 8.164, 9.51], [0.545, 3.571, 8.94], [1.054, 4.307, 12.758], [10.436, 4.605, 10.137], [8.945, 3.888, 12.242], [2.068, 4.819, 13.919], [4.433, 6.752, 5.353], [5.133, 9.379, 5.849], [8.619, 8.31, 11.782], [4.851, 5.481, 9.593], [9.626, 7.34, 10.953], [7.379, 1.658, 14.154], [8.955, 9.348, 6.99], [5.84, 3.237, 16.562], [5.259, 4.156, 5.409], [9.882, 9.618, 14.704], [8.478, 9.89, 12.004], [9.317, 10.328, 16.012], [0.311, 1.885, 14.29], [5.379, 4.136, 15.226], [8.358, 6.497, 8.243], [1.388, 0.829, 13.694], [5.068, 0.644, 10.544], [1.669, 6.213, 14.576], [4.256, 7.725, 7.79], [8.785, 6.67, 9.778], [6.497, 4.674, 12.696], [6.817, 6.023, 8.167], [4.039, 8.637, 15.943], [6.679, 9.151, 15.04], [7.242, 9.68, 9.656], [6.161, 0.418, 9.402], [9.848, 2.943, 7.966], [9.446, 10.3, 8.204], [1.967, 0.795, 12.235], [4.066, 5.213, 5.787], [10.346, 4.692, 11.713], [5.896, 3.523, 7.819], [5.955, 1.586, 5.894], [10.474, 4.151, 5.676], [6.244, 3.152, 6.273], [1.408, 8.662, 8.027], [2.59, 8.597, 5.786], [10.284, 9.016, 6.064], [8.441, 7.936, 7.563], [7.36, 3.88, 11.605], [9.228, 0.275, 10.871], [6.064, 0.06, 6.507], [7.864, 3.404, 6.087], [1.165, 8.214, 6.494], [2.559, 4.74, 5.339], [1.379, 4.453, 7.843], [7.438, 1.481, 9.179], [2.185, 3.63, 15.096], [1.242, 4.994, 6.291], [0.971, 6.608, 6.322], [2.533, 6.703, 9.421], [6.52, 1.296, 12.798], [8.513, 0.264, 9.414], [3.655, 4.644, 13.445], [7.149, 4.311, 10.093], [9.262, 3.897, 6.751], [3.867, 6.323, 8.58], [2.797, 9.144, 10.315], [5.434, 0.229, 8.007], [4.122, 8.143, 6.192], [0.444, 8.069, 10.41], [6.134, 4.733, 8.881], [9.126, 5.378, 7.393], [7.634, 10.082, 6.35], [3.843, 5.244, 7.386], [3.602, 10.324, 11.596], [5.685, 7.699, 21.768], [5.684, 10.422, 21.574], [4.009, 2.623, 14.52], [9.184, 7.698, 21.766], [7.436, 5.213, 23.529], [0.472, 7.973, 18.442], [9.104, 1.787, 18.279], [9.187, 10.422, 21.575], [0.434, 2.772, 23.579], [9.184, 3.92, 23.156], [9.027, 5.066, 17.133], [5.789, 5.318, 19.286], [3.934, 5.213, 23.529], [9.182, 2.448, 21.766], [3.964, 8.076, 17.901], [3.934, 8.021, 23.581], [7.434, 2.771, 23.585], [9.376, 0.167, 19.334], [0.331, 1.644, 20.02], [5.356, 3.889, 17.936], [9.186, 9.169, 23.158], [0.435, 8.021, 23.581], [0.435, 10.464, 23.532], [5.473, 6.744, 17.826], [9.244, 3.255, 19.594], [3.958, 5.908, 19.922], [7.397, 1.031, 20.009], [9.024, 8.702, 18.814], [7.196, 6.709, 19.886], [6.793, 10.114, 17.822], [0.433, 5.214, 23.529], [2.185, 3.919, 23.156], [7.141, 8.035, 18.399], [2.381, 6.932, 18.226], [10.458, 6.458, 17.006], [7.434, 10.462, 23.532], [5.311, 8.752, 19.341], [7.839, 4.406, 18.765], [9.186, 5.173, 21.572], [2.408, 3.334, 18.98], [2.185, 10.422, 21.574], [5.685, 5.173, 21.573], [5.685, 2.448, 21.769], [4.016, 1.332, 19.935], [5.685, 3.92, 23.156], [7.434, 6.584, 22.056], [10.488, 4.38, 18.684], [4.944, 1.551, 13.127], [0.556, 6.633, 19.947], [2.185, 2.447, 21.767], [7.376, 2.78, 16.436], [3.935, 2.772, 23.582], [3.934, 1.333, 22.057], [2.045, 5.214, 19.439], [7.435, 8.021, 23.583], [2.184, 5.173, 21.573], [2.185, 9.169, 23.157], [7.9, 6.854, 17.018], [0.779, 9.907, 18.968], [0.434, 6.583, 22.055], [5.685, 9.169, 23.158], [0.433, 1.333, 22.056], [2.184, 7.699, 21.765], [3.934, 10.463, 23.533], [10.026, 3.619, 16.058], [6.936, 10.306, 12.339], [2.157, 1.332, 19.014], [8.322, 5.24, 15.112], [7.434, 1.333, 22.058], [3.934, 6.584, 22.055], [5.585, 0.202, 19.446], [3.426, 10.134, 18.122], [9.25, 10.233, 13.373], [7.016, 2.322, 11.692], [1.577, 1.48, 17.043], [4.215, 9.261, 13.114], [10.024, 6.24, 12.075], [2.738, 1.068, 14.669], [1.218, 8.544, 16.554], [9.73, 7.975, 14.738], [7.67, 7.232, 14.947], [8.665, 3.289, 14.464], [5.319, 5.257, 13.802], [7.36, 0.514, 16.022], [5.645, 6.894, 14.23], [5.061, 8.579, 14.47], [4.909, 1.916, 16.163], [0.99, 9.873, 14.376], [0.646, 7.195, 15.56], [0.899, 2.59, 15.851], [2.477, 10.156, 16.217]]}, "run_times": ["melt and quench of 2 cells with the learned potential PET-MAD, 64 runs (164 atoms): 1,983 to 5,738 s each on 4 vCPUs (AMD EPYC, Intel Xeon).", "r²SCAN relaxation, 128 runs (164 atoms): 97 to 1,461 s each on 16 vCPUs (AMD EPYC, Intel Xeon).", "HSE06 single point, 4 runs (164 atoms): 412 to 609 s each on 16 vCPUs (AMD EPYC)."]}